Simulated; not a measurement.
{"material": "amorphous Ti₀.₈Si₀.₂O₂ on GaN", "family": "amorphous insulators on GaN and silicon carbide", "design": {"channel": "GaN", "host": "Ti", "guest": "Si", "share": 0.2, "nitrogen": 0}, "what": "one periodic stack of amorphous Ti₀.₈Si₀.₂O₂ and GaN(0001), with two interfaces", "formula": "Ga120Ti28H18N120O79Si7", "method": "Quenched from the melt with the learned potential PET-MAD, and partly relaxed in r²SCAN with the channel's inner planes held. The barriers use this stack's line-up, HSE06 edges for the channel, and dielectric-dependent PBE0 edges for the vibrating glass. The channel is two mirrored halves, whose backs are capped with hydrogen and face each other across a gap.", "check_against_measurements": {"summary": "Barriers for holes were compared with 18 photoemission values from three groups, mostly of simple oxides on GaN. A change of insulator within one group's values was 0.63 eV off, against 1.03 eV for predicting no change, but among the metal oxides alone it was hardly better than predicting no change. Barriers for electrons failed the same check (1.6 eV off, no better than no change), and oxynitrides, the interface's own dipole and the other properties are unchecked.", "properties": {"barrier for holes": {"bar": "missed, with an error in a change of 0.63 eV, where 0.5 was allowed and predicting no change gives 1.03", "least_change_taken_as_resolved": "0.65 eV"}}, "failed": {"barrier for electrons": "an error in a change of 1.63 eV, against a bar of 0.50 and 1.60 for predicting no change"}}, "caveats": ["The hybrid's gaps of these glasses can miss those of real films by about 2 eV either way. Silica's is 9.9 eV against a measured 8.9 (Afanas'ev and Stesmans, 2000), and MgO's barriers on GaN are 2.3 eV for holes and 0.1 for electrons, against a measured 1.2 and 2.8 (Supardan and colleagues, 2019)."], "caution": "Some of these results are doubtful; see the notes after them.", "against_photoemission": "This very pair wasn't compared. In the check's TiO₂ on GaN, the insulator's conduction edge over the channel's valence edge is 0.53 eV above one group's measured value, and the barrier for holes is 0.34 eV above one group's measured value. This design may miss by another amount.", "quench_ps": 13.8, "barriers_ev": {"electrons": 1.133, "holes": 0.967}, "r2scan_gap_at_one_k_point_ev": 2.378, "largest_force_left_ev_angstrom": 0.108, "structure_from_learned_potential": {"lattice_angstrom": [[9.567, 5.524, 0.0], [-9.567, 5.524, 0.0], [0.0, 0.0, 45.926]], "sites_fractional": [["Ga", 0.0023, 0.5027, 0.6111], ["Ga", 0.1659, 0.834, 0.6096], ["Ga", 0.9995, 0.0045, 0.6093], ["Ga", 0.1708, 0.3367, 0.6116], ["Ga", 0.3427, 0.6719, 0.6131], ["Ga", 0.3348, 0.1684, 0.6084], ["Ga", 0.4981, 0.4998, 0.6088], ["Ga", 0.6683, 0.8421, 0.6108], ["Ga", 0.501, 0.0006, 0.6093], ["Ga", 0.668, 0.3371, 0.612], ["Ga", 0.8284, 0.6641, 0.6093], ["Ga", 0.834, 0.1725, 0.6126], ["N", 0.1722, 0.6696, 0.5987], ["N", 0.3313, 0.9999, 0.5961], ["N", 0.1678, 0.1686, 0.5965], ["N", 0.3337, 0.5035, 0.5967], ["N", 0.5004, 0.8361, 0.5957], ["N", 0.5022, 0.3334, 0.596], ["N", 0.6649, 0.6709, 0.597], ["N", 0.8349, 0.0074, 0.5969], ["N", 0.6657, 0.1695, 0.5972], ["N", 0.8341, 0.5021, 0.5962], ["N", 0.998, 0.8328, 0.597], ["N", 0.0048, 0.336, 0.5974], ["Ga", 0.1679, 0.6665, 0.5551], ["Ga", 0.3333, 0.9999, 0.5538], ["Ga", 0.1667, 0.1674, 0.5541], ["Ga", 0.3328, 0.5006, 0.5545], ["Ga", 0.4995, 0.833, 0.5541], ["Ga", 0.5013, 0.3333, 0.5539], ["Ga", 0.6664, 0.6677, 0.5543], ["Ga", 0.8329, 0.0014, 0.5545], ["Ga", 0.667, 0.1674, 0.5548], ["Ga", 0.8333, 0.4998, 0.5543], ["Ga", 0.9997, 0.8331, 0.5542], ["Ga", 0.0006, 0.3332, 0.555], ["N", 0.0, 0.5, 0.5404], ["N", 0.1667, 0.8333, 0.5404], ["N", 0.0, 0.0, 0.5404], ["N", 0.1667, 0.3333, 0.5404], ["N", 0.3333, 0.6667, 0.5404], ["N", 0.3333, 0.1667, 0.5404], ["N", 0.5, 0.5, 0.5404], ["N", 0.6667, 0.8333, 0.5404], ["N", 0.5, 0.0, 0.5404], ["N", 0.6667, 0.3333, 0.5404], ["N", 0.8333, 0.6667, 0.5404], ["N", 0.8333, 0.1667, 0.5404], ["Ga", 0.0, 0.5, 0.4978], ["Ga", 0.1667, 0.8333, 0.4978], ["Ga", 0.0, 0.0, 0.4978], ["Ga", 0.1667, 0.3333, 0.4978], ["Ga", 0.3333, 0.6667, 0.4978], ["Ga", 0.3333, 0.1667, 0.4978], ["Ga", 0.5, 0.5, 0.4978], ["Ga", 0.6667, 0.8333, 0.4978], ["Ga", 0.5, 0.0, 0.4978], ["Ga", 0.6667, 0.3333, 0.4978], ["Ga", 0.8333, 0.6667, 0.4978], ["Ga", 0.8333, 0.1667, 0.4978], ["N", 0.1667, 0.6667, 0.4839], ["N", 0.3333, 1.0, 0.4839], ["N", 0.1667, 0.1667, 0.4839], ["N", 0.3333, 0.5, 0.4839], ["N", 0.5, 0.8333, 0.4839], ["N", 0.5, 0.3333, 0.4839], ["N", 0.6667, 0.6667, 0.4839], ["N", 0.8333, 1.0, 0.4839], ["N", 0.6667, 0.1667, 0.4839], ["N", 0.8333, 0.5, 0.4839], ["N", 0.0, 0.8333, 0.4839], ["N", 1.0, 0.3333, 0.4839], ["Ga", 0.1667, 0.6667, 0.4413], ["Ga", 0.3333, 1.0, 0.4413], ["Ga", 0.1667, 0.1667, 0.4413], ["Ga", 0.3333, 0.5, 0.4413], ["Ga", 0.5, 0.8333, 0.4413], ["Ga", 0.5, 0.3333, 0.4413], ["Ga", 0.6667, 0.6667, 0.4413], ["Ga", 0.8333, 1.0, 0.4413], ["Ga", 0.6667, 0.1667, 0.4413], ["Ga", 0.8333, 0.5, 0.4413], ["Ga", 0.0, 0.8333, 0.4413], ["Ga", 1.0, 0.3333, 0.4413], ["N", 0.0, 0.5, 0.4273], ["N", 0.1667, 0.8333, 0.4273], ["N", 0.0, 0.0, 0.4273], ["N", 0.1667, 0.3333, 0.4273], ["N", 0.3333, 0.6667, 0.4273], ["N", 0.3333, 0.1667, 0.4273], ["N", 0.5, 0.5, 0.4273], ["N", 0.6667, 0.8333, 0.4273], ["N", 0.5, 0.0, 0.4273], ["N", 0.6667, 0.3333, 0.4273], ["N", 0.8333, 0.6667, 0.4273], ["N", 0.8333, 0.1667, 0.4273], ["Ga", 0.0, 0.5, 0.3847], ["Ga", 0.1667, 0.8333, 0.3847], ["Ga", 0.0, 0.0, 0.3847], ["Ga", 0.1667, 0.3333, 0.3847], ["Ga", 0.3333, 0.6667, 0.3847], ["Ga", 0.3333, 0.1667, 0.3847], ["Ga", 0.5, 0.5, 0.3847], ["Ga", 0.6667, 0.8333, 0.3847], ["Ga", 0.5, 0.0, 0.3847], ["Ga", 0.6667, 0.3333, 0.3847], ["Ga", 0.8333, 0.6667, 0.3847], ["Ga", 0.8333, 0.1667, 0.3847], ["N", 0.1667, 0.6667, 0.3708], ["N", 0.3333, 1.0, 0.3708], ["N", 0.1667, 0.1667, 0.3708], ["N", 0.3333, 0.5, 0.3708], ["N", 0.5, 0.8333, 0.3708], ["N", 0.5, 0.3333, 0.3708], ["N", 0.6667, 0.6667, 0.3708], ["N", 0.8333, 1.0, 0.3708], ["N", 0.6667, 0.1667, 0.3708], ["N", 0.8333, 0.5, 0.3708], ["N", 0.0, 0.8333, 0.3708], ["N", 1.0, 0.3333, 0.3708], ["H", 0.3333, 1.0, 0.3486], ["H", 0.1667, 0.1667, 0.3486], ["H", 0.3333, 0.5, 0.3486], ["H", 0.5, 0.8333, 0.3486], ["H", 0.6667, 0.6667, 0.3486], ["H", 0.6667, 0.1667, 0.3486], ["H", 0.8333, 0.5, 0.3486], ["H", 0.0, 0.8333, 0.3486], ["H", 1.0, 0.3333, 0.3486], ["Ga", 0.991, 0.4945, 0.0007], ["Ga", 0.1629, 0.8314, 0.0024], ["Ga", 0.9999, 0.0006, 0.0013], ["Ga", 0.1648, 0.3426, 0.9962], ["Ga", 0.3304, 0.669, 0.9992], ["Ga", 0.3245, 0.1644, 0.0023], ["Ga", 0.4922, 0.4985, 0.0037], ["Ga", 0.6669, 0.829, 0.0005], ["Ga", 0.4954, 0.9993, 0.9984], ["Ga", 0.658, 0.3303, 0.0021], ["Ga", 0.826, 0.6605, 0.002], ["Ga", 0.829, 0.1637, 0.9974], ["N", 0.1591, 0.6616, 0.0139], ["N", 0.3304, 0.999, 0.0151], ["N", 0.1619, 0.1736, 0.0135], ["N", 0.3257, 0.5024, 0.0144], ["N", 0.5021, 0.8354, 0.0129], ["N", 0.4915, 0.3305, 0.0155], ["N", 0.6636, 0.6649, 0.0162], ["N", 0.8307, 0.9992, 0.0131], ["N", 0.6639, 0.1639, 0.0131], ["N", 0.8264, 0.4961, 0.0155], ["N", 0.9934, 0.8293, 0.0145], ["N", 0.9943, 0.3288, 0.0127], ["Ga", 0.1658, 0.6654, 0.0565], ["Ga", 0.334, 0.0001, 0.057], ["Ga", 0.1661, 0.1689, 0.0563], ["Ga", 0.331, 0.5, 0.0565], ["Ga", 0.5005, 0.8338, 0.0559], ["Ga", 0.4992, 0.333, 0.0575], ["Ga", 0.6668, 0.667, 0.0577], ["Ga", 0.8327, 0.0003, 0.056], ["Ga", 0.6668, 0.1656, 0.0559], ["Ga", 0.8329, 0.4996, 0.0573], ["Ga", 0.999, 0.8327, 0.0569], ["Ga", 0.9995, 0.3319, 0.0555], ["N", 0.0, 0.5, 0.0705], ["N", 0.1667, 0.8333, 0.0705], ["N", 0.0, 0.0, 0.0705], ["N", 0.1667, 0.3333, 0.0705], ["N", 0.3333, 0.6667, 0.0705], ["N", 0.3333, 0.1667, 0.0705], ["N", 0.5, 0.5, 0.0705], ["N", 0.6667, 0.8333, 0.0705], ["N", 0.5, 0.0, 0.0705], ["N", 0.6667, 0.3333, 0.0705], ["N", 0.8333, 0.6667, 0.0705], ["N", 0.8333, 0.1667, 0.0705], ["Ga", 0.0, 0.5, 0.1131], ["Ga", 0.1667, 0.8333, 0.1131], ["Ga", 0.0, 0.0, 0.1131], ["Ga", 0.1667, 0.3333, 0.1131], ["Ga", 0.3333, 0.6667, 0.1131], ["Ga", 0.3333, 0.1667, 0.1131], ["Ga", 0.5, 0.5, 0.1131], ["Ga", 0.6667, 0.8333, 0.1131], ["Ga", 0.5, 0.0, 0.1131], ["Ga", 0.6667, 0.3333, 0.1131], ["Ga", 0.8333, 0.6667, 0.1131], ["Ga", 0.8333, 0.1667, 0.1131], ["N", 0.1667, 0.6667, 0.127], ["N", 0.3333, 1.0, 0.127], ["N", 0.1667, 0.1667, 0.127], ["N", 0.3333, 0.5, 0.127], ["N", 0.5, 0.8333, 0.127], ["N", 0.5, 0.3333, 0.127], ["N", 0.6667, 0.6667, 0.127], ["N", 0.8333, 1.0, 0.127], ["N", 0.6667, 0.1667, 0.127], ["N", 0.8333, 0.5, 0.127], ["N", 0.0, 0.8333, 0.127], ["N", 1.0, 0.3333, 0.127], ["Ga", 0.1667, 0.6667, 0.1697], ["Ga", 0.3333, 1.0, 0.1697], ["Ga", 0.1667, 0.1667, 0.1697], ["Ga", 0.3333, 0.5, 0.1697], ["Ga", 0.5, 0.8333, 0.1697], ["Ga", 0.5, 0.3333, 0.1697], ["Ga", 0.6667, 0.6667, 0.1697], ["Ga", 0.8333, 1.0, 0.1697], ["Ga", 0.6667, 0.1667, 0.1697], ["Ga", 0.8333, 0.5, 0.1697], ["Ga", 0.0, 0.8333, 0.1697], ["Ga", 1.0, 0.3333, 0.1697], ["N", 0.0, 0.5, 0.1836], ["N", 0.1667, 0.8333, 0.1836], ["N", 0.0, 0.0, 0.1836], ["N", 0.1667, 0.3333, 0.1836], ["N", 0.3333, 0.6667, 0.1836], ["N", 0.3333, 0.1667, 0.1836], ["N", 0.5, 0.5, 0.1836], ["N", 0.6667, 0.8333, 0.1836], ["N", 0.5, 0.0, 0.1836], ["N", 0.6667, 0.3333, 0.1836], ["N", 0.8333, 0.6667, 0.1836], ["N", 0.8333, 0.1667, 0.1836], ["Ga", 0.0, 0.5, 0.2262], ["Ga", 0.1667, 0.8333, 0.2262], ["Ga", 0.0, 0.0, 0.2262], ["Ga", 0.1667, 0.3333, 0.2262], ["Ga", 0.3333, 0.6667, 0.2262], ["Ga", 0.3333, 0.1667, 0.2262], ["Ga", 0.5, 0.5, 0.2262], ["Ga", 0.6667, 0.8333, 0.2262], ["Ga", 0.5, 0.0, 0.2262], ["Ga", 0.6667, 0.3333, 0.2262], ["Ga", 0.8333, 0.6667, 0.2262], ["Ga", 0.8333, 0.1667, 0.2262], ["N", 0.1667, 0.6667, 0.2401], ["N", 0.3333, 1.0, 0.2401], ["N", 0.1667, 0.1667, 0.2401], ["N", 0.3333, 0.5, 0.2401], ["N", 0.5, 0.8333, 0.2401], ["N", 0.5, 0.3333, 0.2401], ["N", 0.6667, 0.6667, 0.2401], ["N", 0.8333, 1.0, 0.2401], ["N", 0.6667, 0.1667, 0.2401], ["N", 0.8333, 0.5, 0.2401], ["N", 0.0, 0.8333, 0.2401], ["N", 1.0, 0.3333, 0.2401], ["H", 0.3333, 1.0, 0.2623], ["H", 0.1667, 0.1667, 0.2623], ["H", 0.3333, 0.5, 0.2623], ["H", 0.5, 0.8333, 0.2623], ["H", 0.6667, 0.6667, 0.2623], ["H", 0.6667, 0.1667, 0.2623], ["H", 0.8333, 0.5, 0.2623], ["H", 0.0, 0.8333, 0.2623], ["H", 1.0, 0.3333, 0.2623], ["Ti", 0.0109, 0.7901, 0.8367], ["O", 0.3539, 0.985, 0.7055], ["O", 0.6205, 0.5875, 0.9162], ["O", 0.1562, 0.8569, 0.6519], ["O", 0.0195, 0.3503, 0.9103], ["Ti", 0.9903, 0.9304, 0.7828], ["Ti", 0.1122, 0.6461, 0.7595], ["O", 0.4582, 0.1443, 0.856], ["O", 0.3071, 0.4169, 0.9092], ["O", 0.1271, 0.0038, 0.7556], ["O", 0.7752, 0.6115, 0.9616], ["O", 0.7445, 0.2748, 0.8512], ["Ti", 0.8697, 0.9405, 0.9333], ["O", 0.901, 0.5726, 0.9103], ["O", 0.1273, 0.7122, 0.7967], ["O", 0.5832, 0.5626, 0.7565], ["Ti", 0.8176, 0.1787, 0.8324], ["O", 0.041, 0.6523, 0.8557], ["O", 0.8362, 0.1986, 0.7481], ["O", 0.4137, 0.9169, 0.8053], ["O", 0.3224, 0.6632, 0.835], ["O", 0.2163, 0.3325, 0.6502], ["O", 0.7025, 0.3684, 0.652], ["O", 0.1617, 0.7977, 0.9112], ["O", 0.4945, 0.2931, 0.91], ["Ti", 0.9786, 0.8378, 0.6646], ["O", 0.96, 0.8413, 0.7031], ["O", 0.5531, 0.1937, 0.7977], ["O", 0.3363, 0.7318, 0.9623], ["O", 0.2831, 0.742, 0.7427], ["O", 0.5912, 0.6751, 0.6837], ["Ti", 0.9792, 0.0215, 0.8756], ["Ti", 0.4592, 0.1778, 0.9422], ["Ti", 0.6418, 0.551, 0.6759], ["O", 0.6866, 0.0603, 0.8068], ["Ti", 0.6143, 0.2629, 0.8787], ["O", 0.1077, 0.9785, 0.8162], ["Ti", 0.4779, 0.4535, 0.8944], ["O", 0.9309, 0.052, 0.7847], ["O", 0.8212, 0.1363, 0.9568], ["Si", 0.6435, 0.6336, 0.95], ["O", 0.4589, 0.9838, 0.6488], ["Si", 0.6164, 0.9141, 0.8927], ["O", 0.4827, 0.5596, 0.8634], ["O", 0.4975, 0.533, 0.9652], ["Si", 0.1818, 0.4394, 0.9237], ["O", 0.4752, 0.0182, 0.9585], ["O", 0.6591, 0.8796, 0.649], ["Si", 0.5507, 0.0491, 0.7907], ["Si", 0.8421, 0.3587, 0.6625], ["Ti", 0.4998, 0.6965, 0.8403], ["O", 0.1727, 0.4029, 0.9584], ["Ti", 0.3372, 0.8416, 0.9342], ["O", 0.6, 0.4047, 0.8632], ["Ti", 0.5728, 0.4179, 0.7374], ["O", 0.889, 0.7474, 0.8053], ["O", 0.1665, 0.8503, 0.9627], ["O", 0.3428, 0.1613, 0.6504], ["O", 0.9817, 0.4957, 0.6503], ["O", 0.5096, 0.8462, 0.6991], ["Si", 0.8796, 0.7206, 0.7277], ["O", 0.1691, 0.1139, 0.8711], ["Ti", 0.8508, 0.3602, 0.7364], ["O", 0.501, 0.4612, 0.6477], ["Ti", 0.9776, 0.2309, 0.7732], ["O", 0.0158, 0.9943, 0.9616], ["Ti", 0.2281, 0.1844, 0.7414], ["O", 0.7067, 0.3768, 0.7493], ["O", 0.6028, 0.7161, 0.8076], ["O", 0.9311, 0.4634, 0.9623], ["O", 0.7059, 0.7995, 0.9607], ["O", 0.8298, 0.2154, 0.6506], ["Ti", 0.3351, 0.3069, 0.6711], ["O", 0.9028, 0.0954, 0.8526], ["O", 0.8197, 0.6774, 0.6509], ["O", 0.0244, 0.4564, 0.7568], ["O", 0.5042, 0.3975, 0.6983], ["O", 0.9847, 0.8981, 0.913], ["O", 0.6253, 0.3222, 0.9624], ["O", 0.8382, 0.7826, 0.7556], ["O", 0.6966, 0.0835, 0.8942], ["Ti", 0.2684, 0.0872, 0.8431], ["O", 0.3291, 0.0274, 0.9189], ["Ti", 0.5391, 0.3134, 0.8231], ["O", 0.8499, 0.3651, 0.6977], ["Ti", 0.2667, 0.7842, 0.8241], ["O", 0.9881, 0.6708, 0.7389], ["O", 0.9901, 0.9864, 0.6494], ["Ti", 0.1524, 0.9572, 0.9356], ["O", 0.2061, 0.5923, 0.9126], ["O", 0.1448, 0.2752, 0.7567], ["O", 0.3546, 0.2506, 0.8214], ["O", 0.2254, 0.8956, 0.8473], ["O", 0.9412, 0.0976, 0.9106], ["Si", 0.5324, 0.7746, 0.6699], ["Ti", 0.0703, 0.6295, 0.8948], ["O", 0.7516, 0.5859, 0.7116], ["Ti", 0.6956, 0.6476, 0.7883], ["O", 0.4095, 0.2726, 0.7512], ["Ti", 0.4286, 0.8965, 0.7269], ["O", 0.3886, 0.6822, 0.6518], ["O", 0.7401, 0.3037, 0.915], ["O", 0.4678, 0.8545, 0.9093], ["O", 0.5848, 0.8623, 0.8592], ["O", 0.643, 0.4831, 0.8061], ["O", 0.5362, 0.0105, 0.7562], ["O", 0.9235, 0.8451, 0.8604], ["Ti", 0.8452, 0.2065, 0.9199], ["O", 0.3072, 0.1555, 0.9617], ["Ti", 0.3313, 0.9986, 0.6673], ["Ti", 0.8016, 0.4621, 0.9404], ["O", 0.7177, 0.8639, 0.9068], ["O", 0.2315, 0.2021, 0.7018], ["O", 0.9549, 0.296, 0.8085]]}, "structure_after_r2scan": {"lattice_angstrom": [[9.567, 5.524, 0.0], [-9.567, 5.524, 0.0], [0.0, 0.0, 45.926]], "sites_fractional": [["Ga", 0.0039, 0.5021, 0.6109], ["Ga", 0.1674, 0.8335, 0.6098], ["Ga", 0.0001, 0.003, 0.6097], ["Ga", 0.1716, 0.335, 0.612], ["Ga", 0.3447, 0.6704, 0.613], ["Ga", 0.3361, 0.1676, 0.6086], ["Ga", 0.4989, 0.4985, 0.6093], ["Ga", 0.6693, 0.8408, 0.6105], ["Ga", 0.5016, 0.0001, 0.6093], ["Ga", 0.6696, 0.3368, 0.6123], ["Ga", 0.8295, 0.6632, 0.6094], ["Ga", 0.8349, 0.1718, 0.6122], ["N", 0.1742, 0.6693, 0.5987], ["N", 0.3322, 0.9994, 0.5961], ["N", 0.1686, 0.1671, 0.5967], ["N", 0.3347, 0.5016, 0.5968], ["N", 0.5016, 0.8358, 0.5958], ["N", 0.5036, 0.3328, 0.5961], ["N", 0.6657, 0.6693, 0.5971], ["N", 0.8362, 0.0067, 0.5969], ["N", 0.6663, 0.1691, 0.5972], ["N", 0.8353, 0.5013, 0.5962], ["N", 0.9991, 0.832, 0.597], ["N", 0.0063, 0.3355, 0.5973], ["Ga", 0.1682, 0.6666, 0.5552], ["Ga", 0.3334, 0.9999, 0.5539], ["Ga", 0.1668, 0.1673, 0.5543], ["Ga", 0.3329, 0.5003, 0.5546], ["Ga", 0.4997, 0.8331, 0.5541], ["Ga", 0.5015, 0.3333, 0.554], ["Ga", 0.6664, 0.6673, 0.5544], ["Ga", 0.8334, 0.0015, 0.5545], ["Ga", 0.6669, 0.1674, 0.5548], ["Ga", 0.8333, 0.4997, 0.5543], ["Ga", 0.9998, 0.833, 0.5543], ["Ga", 0.0011, 0.3333, 0.555], ["N", 0.0, 0.5, 0.5404], ["N", 0.1667, 0.8333, 0.5404], ["N", 0.0, 0.0, 0.5404], ["N", 0.1667, 0.3333, 0.5404], ["N", 0.3333, 0.6667, 0.5404], ["N", 0.3333, 0.1667, 0.5404], ["N", 0.5, 0.5, 0.5404], ["N", 0.6667, 0.8333, 0.5404], ["N", 0.5, 0.0, 0.5404], ["N", 0.6667, 0.3333, 0.5404], ["N", 0.8333, 0.6667, 0.5404], ["N", 0.8333, 0.1667, 0.5404], ["Ga", 0.0, 0.5, 0.4978], ["Ga", 0.1667, 0.8333, 0.4978], ["Ga", 0.0, 0.0, 0.4978], ["Ga", 0.1667, 0.3333, 0.4978], ["Ga", 0.3333, 0.6667, 0.4978], ["Ga", 0.3333, 0.1667, 0.4978], ["Ga", 0.5, 0.5, 0.4978], ["Ga", 0.6667, 0.8333, 0.4978], ["Ga", 0.5, 0.0, 0.4978], ["Ga", 0.6667, 0.3333, 0.4978], ["Ga", 0.8333, 0.6667, 0.4978], ["Ga", 0.8333, 0.1667, 0.4978], ["N", 0.1667, 0.6667, 0.4839], ["N", 0.3333, 1.0, 0.4839], ["N", 0.1667, 0.1667, 0.4839], ["N", 0.3333, 0.5, 0.4839], ["N", 0.5, 0.8333, 0.4839], ["N", 0.5, 0.3333, 0.4839], ["N", 0.6667, 0.6667, 0.4839], ["N", 0.8333, 1.0, 0.4839], ["N", 0.6667, 0.1667, 0.4839], ["N", 0.8333, 0.5, 0.4839], ["N", 0.0, 0.8333, 0.4839], ["N", 1.0, 0.3333, 0.4839], ["Ga", 0.1667, 0.6667, 0.4413], ["Ga", 0.3333, 1.0, 0.4413], ["Ga", 0.1667, 0.1667, 0.4413], ["Ga", 0.3333, 0.5, 0.4413], ["Ga", 0.5, 0.8333, 0.4413], ["Ga", 0.5, 0.3333, 0.4413], ["Ga", 0.6667, 0.6667, 0.4413], ["Ga", 0.8333, 1.0, 0.4413], ["Ga", 0.6667, 0.1667, 0.4413], ["Ga", 0.8333, 0.5, 0.4413], ["Ga", 0.0, 0.8333, 0.4413], ["Ga", 1.0, 0.3333, 0.4413], ["N", 0.0, 0.5, 0.4273], ["N", 0.1667, 0.8333, 0.4273], ["N", 0.0, 0.0, 0.4273], ["N", 0.1667, 0.3333, 0.4273], ["N", 0.3333, 0.6667, 0.4273], ["N", 0.3333, 0.1667, 0.4273], ["N", 0.5, 0.5, 0.4273], ["N", 0.6667, 0.8333, 0.4273], ["N", 0.5, 0.0, 0.4273], ["N", 0.6667, 0.3333, 0.4273], ["N", 0.8333, 0.6667, 0.4273], ["N", 0.8333, 0.1667, 0.4273], ["Ga", 0.0, 0.5, 0.3847], ["Ga", 0.1667, 0.8333, 0.3847], ["Ga", 0.0, 0.0, 0.3847], ["Ga", 0.1667, 0.3333, 0.3847], ["Ga", 0.3333, 0.6667, 0.3847], ["Ga", 0.3333, 0.1667, 0.3847], ["Ga", 0.5, 0.5, 0.3847], ["Ga", 0.6667, 0.8333, 0.3847], ["Ga", 0.5, 0.0, 0.3847], ["Ga", 0.6667, 0.3333, 0.3847], ["Ga", 0.8333, 0.6667, 0.3847], ["Ga", 0.8333, 0.1667, 0.3847], ["N", 0.1667, 0.6667, 0.3708], ["N", 0.3333, 1.0, 0.3708], ["N", 0.1667, 0.1667, 0.3708], ["N", 0.3333, 0.5, 0.3708], ["N", 0.5, 0.8333, 0.3708], ["N", 0.5, 0.3333, 0.3708], ["N", 0.6667, 0.6667, 0.3708], ["N", 0.8333, 1.0, 0.3708], ["N", 0.6667, 0.1667, 0.3708], ["N", 0.8333, 0.5, 0.3708], ["N", 0.0, 0.8333, 0.3708], ["N", 1.0, 0.3333, 0.3708], ["H", 0.3333, 1.0, 0.3486], ["H", 0.1667, 0.1667, 0.3486], ["H", 0.3333, 0.5, 0.3486], ["H", 0.5, 0.8333, 0.3486], ["H", 0.6667, 0.6667, 0.3486], ["H", 0.6667, 0.1667, 0.3486], ["H", 0.8333, 0.5, 0.3486], ["H", 0.0, 0.8333, 0.3486], ["H", 1.0, 0.3333, 0.3486], ["Ga", 0.9946, 0.4944, 0.0006], ["Ga", 0.1654, 0.8314, 0.0025], ["Ga", 0.0028, 0.0011, 0.0013], ["Ga", 0.1691, 0.3424, 0.9961], ["Ga", 0.3333, 0.6699, 0.9985], ["Ga", 0.3274, 0.1648, 0.0027], ["Ga", 0.4956, 0.4989, 0.0032], ["Ga", 0.6702, 0.8278, 0.0002], ["Ga", 0.4987, 0.9994, 0.999], ["Ga", 0.6621, 0.3308, 0.0017], ["Ga", 0.8294, 0.6601, 0.0019], ["Ga", 0.8328, 0.1621, 0.9967], ["N", 0.1624, 0.662, 0.0138], ["N", 0.3331, 0.9991, 0.0151], ["N", 0.1647, 0.1735, 0.0138], ["N", 0.3297, 0.5035, 0.014], ["N", 0.5052, 0.8352, 0.0128], ["N", 0.4954, 0.331, 0.0153], ["N", 0.6669, 0.6643, 0.0161], ["N", 0.8331, 0.9984, 0.0131], ["N", 0.6684, 0.1643, 0.0128], ["N", 0.8299, 0.496, 0.0153], ["N", 0.9961, 0.8297, 0.0144], ["N", 0.9976, 0.3281, 0.0123], ["Ga", 0.1662, 0.6654, 0.0564], ["Ga", 0.3341, 0.0001, 0.0571], ["Ga", 0.1664, 0.169, 0.0563], ["Ga", 0.3315, 0.5002, 0.0562], ["Ga", 0.5008, 0.8336, 0.0558], ["Ga", 0.4997, 0.3332, 0.0573], ["Ga", 0.667, 0.6669, 0.0575], ["Ga", 0.8328, 0.0002, 0.0559], ["Ga", 0.6675, 0.1658, 0.0558], ["Ga", 0.8331, 0.4996, 0.0572], ["Ga", 0.9991, 0.8327, 0.0569], ["Ga", 0.9998, 0.3317, 0.0554], ["N", 0.0, 0.5, 0.0705], ["N", 0.1667, 0.8333, 0.0705], ["N", 0.0, 0.0, 0.0705], ["N", 0.1667, 0.3333, 0.0705], ["N", 0.3333, 0.6667, 0.0705], ["N", 0.3333, 0.1667, 0.0705], ["N", 0.5, 0.5, 0.0705], ["N", 0.6667, 0.8333, 0.0705], ["N", 0.5, 0.0, 0.0705], ["N", 0.6667, 0.3333, 0.0705], ["N", 0.8333, 0.6667, 0.0705], ["N", 0.8333, 0.1667, 0.0705], ["Ga", 0.0, 0.5, 0.1131], ["Ga", 0.1667, 0.8333, 0.1131], ["Ga", 0.0, 0.0, 0.1131], ["Ga", 0.1667, 0.3333, 0.1131], ["Ga", 0.3333, 0.6667, 0.1131], ["Ga", 0.3333, 0.1667, 0.1131], ["Ga", 0.5, 0.5, 0.1131], ["Ga", 0.6667, 0.8333, 0.1131], ["Ga", 0.5, 0.0, 0.1131], ["Ga", 0.6667, 0.3333, 0.1131], ["Ga", 0.8333, 0.6667, 0.1131], ["Ga", 0.8333, 0.1667, 0.1131], ["N", 0.1667, 0.6667, 0.127], ["N", 0.3333, 1.0, 0.127], ["N", 0.1667, 0.1667, 0.127], ["N", 0.3333, 0.5, 0.127], ["N", 0.5, 0.8333, 0.127], ["N", 0.5, 0.3333, 0.127], ["N", 0.6667, 0.6667, 0.127], ["N", 0.8333, 1.0, 0.127], ["N", 0.6667, 0.1667, 0.127], ["N", 0.8333, 0.5, 0.127], ["N", 0.0, 0.8333, 0.127], ["N", 1.0, 0.3333, 0.127], ["Ga", 0.1667, 0.6667, 0.1697], ["Ga", 0.3333, 1.0, 0.1697], ["Ga", 0.1667, 0.1667, 0.1697], ["Ga", 0.3333, 0.5, 0.1697], ["Ga", 0.5, 0.8333, 0.1697], ["Ga", 0.5, 0.3333, 0.1697], ["Ga", 0.6667, 0.6667, 0.1697], ["Ga", 0.8333, 1.0, 0.1697], ["Ga", 0.6667, 0.1667, 0.1697], ["Ga", 0.8333, 0.5, 0.1697], ["Ga", 0.0, 0.8333, 0.1697], ["Ga", 1.0, 0.3333, 0.1697], ["N", 0.0, 0.5, 0.1836], ["N", 0.1667, 0.8333, 0.1836], ["N", 0.0, 0.0, 0.1836], ["N", 0.1667, 0.3333, 0.1836], ["N", 0.3333, 0.6667, 0.1836], ["N", 0.3333, 0.1667, 0.1836], ["N", 0.5, 0.5, 0.1836], ["N", 0.6667, 0.8333, 0.1836], ["N", 0.5, 0.0, 0.1836], ["N", 0.6667, 0.3333, 0.1836], ["N", 0.8333, 0.6667, 0.1836], ["N", 0.8333, 0.1667, 0.1836], ["Ga", 0.0, 0.5, 0.2262], ["Ga", 0.1667, 0.8333, 0.2262], ["Ga", 0.0, 0.0, 0.2262], ["Ga", 0.1667, 0.3333, 0.2262], ["Ga", 0.3333, 0.6667, 0.2262], ["Ga", 0.3333, 0.1667, 0.2262], ["Ga", 0.5, 0.5, 0.2262], ["Ga", 0.6667, 0.8333, 0.2262], ["Ga", 0.5, 0.0, 0.2262], ["Ga", 0.6667, 0.3333, 0.2262], ["Ga", 0.8333, 0.6667, 0.2262], ["Ga", 0.8333, 0.1667, 0.2262], ["N", 0.1667, 0.6667, 0.2401], ["N", 0.3333, 1.0, 0.2401], ["N", 0.1667, 0.1667, 0.2401], ["N", 0.3333, 0.5, 0.2401], ["N", 0.5, 0.8333, 0.2401], ["N", 0.5, 0.3333, 0.2401], ["N", 0.6667, 0.6667, 0.2401], ["N", 0.8333, 1.0, 0.2401], ["N", 0.6667, 0.1667, 0.2401], ["N", 0.8333, 0.5, 0.2401], ["N", 0.0, 0.8333, 0.2401], ["N", 1.0, 0.3333, 0.2401], ["H", 0.3333, 1.0, 0.2623], ["H", 0.1667, 0.1667, 0.2623], ["H", 0.3333, 0.5, 0.2623], ["H", 0.5, 0.8333, 0.2623], ["H", 0.6667, 0.6667, 0.2623], ["H", 0.6667, 0.1667, 0.2623], ["H", 0.8333, 0.5, 0.2623], ["H", 0.0, 0.8333, 0.2623], ["H", 1.0, 0.3333, 0.2623], ["Ti", 0.0317, 0.785, 0.8365], ["O", 0.3569, 0.9792, 0.7058], ["O", 0.6343, 0.5839, 0.9158], ["O", 0.1588, 0.8548, 0.6519], ["O", 0.0328, 0.3449, 0.9104], ["Ti", 0.0049, 0.917, 0.7827], ["Ti", 0.1204, 0.6333, 0.7585], ["O", 0.4632, 0.1164, 0.862], ["O", 0.3199, 0.405, 0.909], ["O", 0.138, 0.9853, 0.7547], ["O", 0.7856, 0.6109, 0.9613], ["O", 0.7329, 0.2589, 0.8454], ["Ti", 0.8754, 0.9429, 0.9331], ["O", 0.9155, 0.5643, 0.909], ["O", 0.139, 0.6953, 0.796], ["O", 0.5926, 0.5392, 0.7584], ["Ti", 0.8216, 0.1612, 0.8313], ["O", 0.0702, 0.6494, 0.8551], ["O", 0.8516, 0.1821, 0.7463], ["O", 0.4275, 0.8839, 0.8044], ["O", 0.3303, 0.6363, 0.8345], ["O", 0.2165, 0.3269, 0.6505], ["O", 0.7059, 0.3691, 0.6525], ["O", 0.1753, 0.7918, 0.9114], ["O", 0.509, 0.288, 0.9105], ["Ti", 0.9804, 0.8326, 0.6648], ["O", 0.9636, 0.8318, 0.7035], ["O", 0.5547, 0.1627, 0.798], ["O", 0.3409, 0.7313, 0.9614], ["O", 0.2888, 0.7279, 0.7407], ["O", 0.5974, 0.6684, 0.684], ["Ti", 0.9922, 0.0118, 0.8744], ["Ti", 0.4641, 0.1767, 0.9432], ["Ti", 0.645, 0.5409, 0.6761], ["O", 0.6991, 0.0391, 0.8052], ["Ti", 0.6239, 0.2429, 0.88], ["O", 0.1218, 0.9704, 0.8159], ["Ti", 0.4929, 0.4439, 0.8942], ["O", 0.9361, 0.0316, 0.7841], ["O", 0.8334, 0.1287, 0.9558], ["Si", 0.6536, 0.632, 0.9495], ["O", 0.4609, 0.9828, 0.6489], ["Si", 0.6223, 0.9159, 0.8915], ["O", 0.4978, 0.5462, 0.8628], ["O", 0.5072, 0.531, 0.9645], ["Si", 0.1976, 0.433, 0.9231], ["O", 0.4813, 0.0204, 0.9591], ["O", 0.6644, 0.8733, 0.6489], ["Si", 0.558, 0.0224, 0.7901], ["Si", 0.8461, 0.3581, 0.6624], ["Ti", 0.5108, 0.6822, 0.8403], ["O", 0.1855, 0.3995, 0.9579], ["Ti", 0.3465, 0.8494, 0.9345], ["O", 0.6131, 0.3882, 0.8641], ["Ti", 0.5812, 0.3997, 0.7373], ["O", 0.9073, 0.7359, 0.8054], ["O", 0.1697, 0.8501, 0.9628], ["O", 0.3451, 0.1589, 0.6502], ["O", 0.9846, 0.4955, 0.6501], ["O", 0.5154, 0.8413, 0.6981], ["Si", 0.886, 0.7078, 0.7276], ["O", 0.1805, 0.1054, 0.8706], ["Ti", 0.8614, 0.3436, 0.736], ["O", 0.5025, 0.4564, 0.648], ["Ti", 0.986, 0.2095, 0.7728], ["O", 0.0227, 0.9994, 0.9616], ["Ti", 0.2353, 0.167, 0.7411], ["O", 0.7141, 0.3561, 0.7487], ["O", 0.6184, 0.697, 0.8084], ["O", 0.9407, 0.4641, 0.9619], ["O", 0.7143, 0.7972, 0.9608], ["O", 0.8313, 0.2147, 0.65], ["Ti", 0.3364, 0.3023, 0.6714], ["O", 0.9105, 0.0797, 0.8508], ["O", 0.8235, 0.6731, 0.6508], ["O", 0.0335, 0.4446, 0.7556], ["O", 0.5084, 0.3881, 0.6984], ["O", 0.9899, 0.8946, 0.9138], ["O", 0.6345, 0.3222, 0.962], ["O", 0.8447, 0.765, 0.7563], ["O", 0.7104, 0.0875, 0.89], ["Ti", 0.291, 0.0806, 0.8441], ["O", 0.3299, 0.0279, 0.9199], ["Ti", 0.5795, 0.3014, 0.8238], ["O", 0.8584, 0.3606, 0.6975], ["Ti", 0.2757, 0.7597, 0.824], ["O", 0.9967, 0.6604, 0.7383], ["O", 0.9914, 0.9817, 0.6497], ["Ti", 0.1558, 0.9613, 0.937], ["O", 0.2234, 0.5832, 0.9105], ["O", 0.1575, 0.2621, 0.7572], ["O", 0.3903, 0.2428, 0.8243], ["O", 0.2455, 0.8871, 0.8444], ["O", 0.9499, 0.0933, 0.9083], ["Si", 0.5386, 0.7667, 0.6697], ["Ti", 0.09, 0.6254, 0.8946], ["O", 0.7572, 0.5735, 0.7115], ["Ti", 0.7124, 0.6306, 0.789], ["O", 0.4171, 0.251, 0.75], ["Ti", 0.4318, 0.8864, 0.7259], ["O", 0.395, 0.6754, 0.6514], ["O", 0.7538, 0.2972, 0.9153], ["O", 0.4772, 0.8698, 0.9085], ["O", 0.5885, 0.849, 0.8592], ["O", 0.6773, 0.4668, 0.806], ["O", 0.5454, 0.9935, 0.7552], ["O", 0.9406, 0.8339, 0.8609], ["Ti", 0.8593, 0.2033, 0.9189], ["O", 0.3118, 0.1574, 0.9622], ["Ti", 0.3336, 0.9965, 0.6677], ["Ti", 0.813, 0.462, 0.9395], ["O", 0.7189, 0.8668, 0.9082], ["O", 0.2349, 0.1884, 0.7015], ["O", 0.959, 0.2779, 0.8074]]}, "definitions": "The barrier for holes is the channel's valence edge less the insulator's, and that for electrons is the insulator's conduction edge less the channel's. By our own rule, the glass's valence edge passes over one filled level for every 20 anions, which in oxides usually puts it 0.2 to 0.7 eV under the highest, and with nitrogen can put it further. Its conduction edge passes over up to as many empty levels that are spread over fewer than ten atoms.", "notes_on_the_results": {"known_limit": "Against 12 measured cases on GaN and SiC, ten of this method's conduction edges were within about 0.8 eV, as often high as low. MgO's was about 3 eV too low, and that of an oxide of Al and Ti 1.5 eV too high. So a change in the barrier for electrons between insulators was no better than predicting none. "}, "run_times": ["r²SCAN and HSE06 on the channel's crystal (4 atoms): 11 s on 16 vCPUs (Intel Xeon).", "melt, quench and vibrations of the glass with PET-MAD, 6 runs (105 atoms): 2,420 to 3,205 s each on 4 vCPUs (AMD EPYC).", "r²SCAN relaxation of the glass in the DFT code, 6 runs (105 atoms): 201 to 1,240 s each on 16 vCPUs (AMD EPYC, Intel Xeon).", "levels of the glass in the DFT code, once with HSE06 and twice with dielectric-dependent PBE0, 6 runs (105 atoms): 332 to 901 s each on 16 vCPUs (AMD EPYC, Intel Xeon).", "melt and quench of the insulator on the channel with PET-MAD, 10 runs (282 atoms): 708 to 1,618 s each on 16 vCPUs (AMD EPYC, Intel Xeon).", "r²SCAN relaxation of the stack in the DFT code, 10 runs (372 atoms): 332 to 1,210 s each on 16 vCPUs (AMD EPYC, Intel Xeon)."]}